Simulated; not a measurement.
{"formula": "Pb2HgCrO6", "space_group": "P-1", "property": "spin–orbit splittings at the band edges", "method": {"name": "r²SCAN with spin–orbit coupling", "program": "dft", "known_error": "In our tests on 11 semiconductors with no atom heavier than tellurium, r²SCAN's split-off energies were typically 5% under the measured ones (in Carrier and Wei, arXiv:cond-mat/0403409), while its gaps are usually too narrow, and its spin splittings have had only one test against measurement (Sakano et al., arXiv:1205.3005)."}, "notes": ["The bands, and so the gap, were made self-consistent with spin–orbit coupling, with no atom moved.", "The crystal has an inversion, which with time reversal keeps every level twofold, so no band's spins are split.", "Coordinates of k are in the reciprocal axes of the conventional cell.", "The remaining notes are on the crystal's structure and ground state.", "The gap in r²SCAN+rVV10 is typically 20 to 30% too narrow, by our tests."], "values": {"r²SCAN_gap_without_the_coupling_eV": 1.99, "r²SCAN_gap_with_the_coupling_eV": 2.01, "valence_top_at": "zone-boundary point k = (0.5, −0.5, 0)", "conduction_bottom_at": "near k = (0.37, −0.5, 0.25)", "valence_spin_splitting_meV": 0, "valence_spin_splitting_coefficient_α_eV_Å": 0, "conduction_spin_splitting_meV": 0, "conduction_spin_splitting_coefficient_α_eV_Å": 0}, "structure": {"cell": {"a": 6.474, "b": 7.152, "c": 7.609, "alpha": 91.83, "beta": 92.36, "gamma": 111.58}, "sites": [["Pb", "2i", 0.1787, 0.2487, 0.3932], ["Pb", "2i", 0.221, 0.2453, 0.8657], ["Hg", "2i", 0.3134, 0.7999, 0.3669], ["Cr", "2i", 0.2995, 0.7351, 0.8519], ["O", "2i", 0.0537, 0.8906, 0.3678], ["O", "2i", 0.1622, 0.8898, 0.8701], ["O", "2i", 0.1584, 0.5501, 0.7097], ["O", "2i", 0.326, 0.6379, 0.0395], ["O", "2i", 0.4181, 0.2735, 0.625], ["O", "2i", 0.45, 0.1482, 0.2163]], "relaxed_in": "r²SCAN+rVV10", "starting_structure": "a measured one from the Crystallography Open Database"}, "ground_state": {"method": "r²SCAN+rVV10", "program": "dft", "energy_above_hull_meV_per_atom": 0, "magnetic_order": "none"}, "notes_on_the_results": {"notes": ["Without the coupling, neither edge is a threefold level that lies clear of the other bands, so no split-off energy is given."]}, "run_times": {"this_property": ["r²SCAN single point (20 atoms, 36 k-points): 10 s on 4 vCPUs (AMD EPYC).", "r²SCAN single point (20 atoms, 120 k-points): 17 s on 16 vCPUs (AMD EPYC).", "r²SCAN single point with band energies, 3 runs (20 atoms, 36 k-points): from 11 s (bands at 30 k-points) to 17 s (bands at 140 k-points) on 16 vCPUs (AMD EPYC), summing to 41 s.", "r²SCAN+SOC single point with band energies (20 atoms, 36 k-points, with a search for the band edges over many further k-points): 28 s on 16 vCPUs (AMD EPYC).", "Together these used 24 vCPU-minutes."]}}